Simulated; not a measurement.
{"formula": "C23H30O9", "space_group": "P1", "property": "orbital make-up of the electronic states", "method": {"name": "r²SCAN+rVV10, with Löwdin's projections of the states", "program": "our DFT code", "known_error": "In our tests on 61 crystals, our DFT code and VASP agreed within 0.05 eV on a centre and 1 point on a share nine times in ten, but another choice of orbitals often changes a share by 10 to 60% of itself, and typically moves a centre by 0.1 eV, or by 0.3 for an early metal's d and 0.7 for a metal's p."}, "notes": ["Our DFT code projects the states on free atoms' orbitals, made orthogonal by Löwdin's method, and our own script averages over energy, so counts and shares are approximate.", "A shell's centre is the mean energy of the middle 80% of its filled states, over all its element's atoms, and its marks are the means around their 10% and 90% points. Its count includes its share of the bonds, so a formally empty shell has one too.", "What a shell has below the lowest energy that is counted, as in the 2s bands of N, O and F, is left out, so its count can be short.", "Energies are from the valence-band top, and states are counted down to −12 eV. A shell may have gaps between its marks, so its centre is a mean and needn't be a level. Weight in a distant band can pull a mark far out, and the centre too.", "The shares of the highest filled and the lowest empty state are means over any states that are degenerate with them. Those within 0.3 eV can differ, since a flatter band nearby can outweigh that state.", "The rest of the states lies in shells that aren't named, such as most elements' outer s, or in no orbital, as between the atoms.", "The remaining notes are on the crystal's structure and ground state.", "In a crystal of molecules, the gap in r²SCAN+rVV10 was typically 35 to 45% narrower than by G₀W₀ in our tests."], "caution": "The crystal's structure or ground state is in some doubt; see the notes after the results.", "structure": {"cell": {"a": 8.073, "b": 8.246, "c": 9.524, "alpha": 68.88, "beta": 76, "gamma": 69.11}, "sites": [["C", "1a", 0, 0, 0], ["C", "1a", -0.0357, 0.8465, 0.7129], ["C", "1a", 0.0025, 0.3354, 0.1699], ["C", "1a", 0.124, 0.6295, 0.3057], ["C", "1a", 0.1614, 0.7598, 0.7056], ["C", "1a", 0.1994, 0.2695, 0.1235], ["C", "1a", 0.2411, 0.5919, 0.6939], ["C", "1a", 0.2495, 0.4762, 0.406], ["C", "1a", 0.4335, 0.502, 0.6712], ["C", "1a", 0.4962, 0.824, 0.9388], ["C", "1a", 0.4845, 0.4132, 0.547], ["C", "1a", 0.5116, 1.0127, 0.8728], ["C", "1a", 0.5059, 0.5613, 0.8848], ["C", "1a", 0.5181, 0.9383, 0.3994], ["C", "1a", 0.555, 0.4908, 0.7519], ["C", "1a", 0.6028, 0.0867, 0.3177], ["C", "1a", 0.6772, 0.3778, 0.478], ["C", "1a", 0.7271, 0.2899, 0.3517], ["C", "1a", 0.7509, 0.4039, 0.716], ["C", "1a", 0.809, 0.3695, 0.5642], ["C", "1a", 0.909, 0.5162, 0.0682], ["C", "1a", 0.9214, 0.2375, 0.2937], ["C", "1a", 0.9666, 0.1735, 0.8718], ["H", "1a", 0.0014, 0.1076, 0.3609], ["H", "1a", -0.0186, 0.6138, 0.0486], ["H", "1a", 0.0478, 1.0217, 0.0875], ["H", "1a", 0.1069, 0.8949, 0.9594], ["H", "1a", 0.0192, 0.5845, 0.2927], ["H", "1a", 0.0658, 0.741, 0.356], ["H", "1a", 0.1575, 0.5163, 0.6885], ["H", "1a", 0.2005, 0.6808, 0.1973], ["H", "1a", 0.2276, 0.2878, 0.0015], ["H", "1a", 0.2428, 0.8414, 0.7039], ["H", "1a", 0.2584, 0.1268, 0.184], ["H", "1a", 0.2683, 0.3487, 0.1458], ["H", "1a", 0.3662, 0.5757, 0.9326], ["H", "1a", 0.3786, 0.1044, 0.8465], ["H", "1a", 0.3798, 1.0037, 0.4395], ["H", "1a", 0.4501, 0.2855, 0.5893], ["H", "1a", 0.5506, 0.0505, 0.9556], ["H", "1a", 0.5187, 0.8666, 0.3231], ["H", "1a", 0.5896, 0.4725, 0.9741], ["H", "1a", 0.6041, 1.0272, 0.7681], ["H", "1a", 0.5828, 0.8434, 0.4981], ["H", "1a", 0.6486, 0.3849, 0.2604], ["H", "1a", 0.8265, 0.4877, 0.7223], ["H", "1a", 0.7709, 0.5736, 0.1122], ["H", "1a", 0.9141, 0.5045, -0.0439], ["H", "1a", 0.8803, 0.957, 0.0476], ["H", "1a", 0.8972, 0.7609, 0.6982], ["H", "1a", 0.9312, 0.978, 0.6248], ["H", "1a", 0.9051, 0.8743, 0.821], ["H", "1a", 0.9483, 0.2918, 0.5435], ["O", "1a", 0.0758, 0.255, 0.8076], ["O", "1a", 0.2414, 0.3218, 0.463], ["O", "1a", 0.3765, 0.5336, 0.4273], ["O", "1a", 0.4498, 0.7534, 0.0714], ["O", "1a", 0.5337, 0.7404, 0.8317], ["O", "1a", 0.6127, 0.1648, 0.1827], ["O", "1a", 0.6646, 0.1303, 0.4155], ["O", "1a", 0.7481, 0.5269, 0.4398], ["O", "1a", 0.8001, 0.2305, 0.8348]], "relaxed_in": "r²SCAN+rVV10", "starting_structure": "a measured one from the Crystallography Open Database"}, "values": {"filled_shells": {"C 2p": {"electrons_per_atom": 2.7, "centre_eV": -4.76, "lower_mark_eV": -8.5, "upper_mark_eV": -1.5}, "H 1s": {"electrons_per_atom": 0.7, "centre_eV": -4.78, "lower_mark_eV": -8.8, "upper_mark_eV": -2.5}, "O 2p": {"electrons_per_atom": 4.5, "centre_eV": -3.72, "lower_mark_eV": -8.0, "upper_mark_eV": -0.9}}, "shares_within_0.3_eV_of_the_valence_band_top_percent": {"C 2p": 79, "O 2p": 11, "H 1s": 9, "the rest": 2}, "shares_within_0.3_eV_of_the_conduction_band_bottom_percent": {"C 2p": 82, "H 1s": 7, "O 2p": 5, "the rest": 6}, "shares_of_the_highest_filled_state_percent": {"C 2p": 80, "O 2p": 11, "H 1s": 8, "the rest": 1}, "shares_of_the_lowest_empty_state_percent": {"C 2p": 81, "H 1s": 7, "O 2p": 5, "the rest": 8}}, "ground_state": {"method": "r²SCAN+rVV10", "program": "our DFT code", "energy_above_hull_meV_per_atom": 208, "magnetic_order": "none"}, "notes_on_the_results": {"notes": ["The remaining notes are on the crystal's structure and ground state.", "The crystal's relaxation moved far from the starting structure.", "Its volume ends 12% smaller and its cell's c ends 7% shorter than in the measured structure from which it began. The calculation leaves out thermal and zero-point expansion."]}, "run_times": {"this_property": ["Our DFT code, r²SCAN+rVV10 single point with density of states (62 atoms, 48 k-points, 448-point k-mesh for the density of states): 5.8 min on 16 vCPUs (Intel Xeon)."]}}